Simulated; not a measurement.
{"formula": "EuMgCdP2", "space_group": "P3m1", "property": "magnetic ground state among collinear orders", "method": {"name": "r²SCAN", "program": "dft", "known_error": "On compounds whose moments are Eu's in our tests, it told rightly whether a magnet has a net moment or is an antiferromagnet in 40 of 65, gave a net moment to 25 of the 51 antiferromagnets, and gave moments to all 6 that have no magnetic order. Its competing phases and elements may have used any of our builds. Put on one zero, their energies agreed within 0.13 meV per atom in nine of ten, but about one magnetic run in fifty ended in another state."}, "notes": ["The moments are spins alone, and a site's is that within a sphere whose radius is about 0.4 of its atom's shortest bond.", "A label such as P2 counts that element's sites, in the structure's order.", "The polarisation is averaged over about 0.1 eV.", "r²SCAN can make the volume of a compound of divalent Eu 5% too small.", "r²SCAN can choose the wrong magnetic order in a metal."], "caution": "Some of these results are doubtful; see the notes after them.", "structure": {"cell": {"a": 4.3, "c": 7.088}, "sites": [["Eu", "1a", 0, 0, 0], ["Mg", "1b", "1/3", "2/3", 0.3706], ["Cd", "1c", "2/3", "1/3", 0.6365], ["P", "1b", "1/3", "2/3", 0.7512], ["P", "1c", "2/3", "1/3", 0.2565]], "relaxed_in": "r²SCAN", "starting_structure": "a calculated one from the Open Quantum Materials Database"}, "values": {"magnetic_order": "ferromagnetic", "kind_of_order_is_decided_in_this_method": false, "net_moment_μB_per_formula_unit": 7.0, "magnetisation_T": 0.72, "site_moments_μB": {"Eu": 6.83, "P2": -0.04}, "spin_polarisation_at_fermi_level_percent": 100, "whole_band_gap_of_the_insulating_spin_eV": 1.7, "list_of_orders": [{"order": "parallel spins", "energy_meV_per_magnetic_atom": 0}, {"order": "spins opposed in none of the Eu–Eu pairs at 4.30 Å, all at 7.09 Å and none at 7.45 Å", "energy_meV_per_magnetic_atom": 1.0}, {"order": "spins opposed in 2/3 of the Eu–Eu pairs at 4.30 Å, none at 7.09 Å and 2/3 at 7.45 Å", "energy_meV_per_magnetic_atom": 13.0}, {"order": "spins opposed in 2/3 of the Eu–Eu pairs at 4.30 Å, half at 7.09 Å and 2/3 at 7.45 Å", "energy_meV_per_magnetic_atom": 13.1}]}, "ground_state": {"method": "r²SCAN", "program": "dft", "energy_above_hull_meV_per_atom": 0}, "notes_on_the_results": {"notes": ["By their coarse meshes of k-points, the list's energies can be several meV off.", "The magnetic order is undecided, since the lowest states are too close to rank with confidence. One of them has opposed spins and no net moment, and the values are for another.", "This is the lowest state found from seven collinear starts. The list's distances and energies, per Eu, are from rougher runs with fewer k-points, on the structure relaxed from parallel spins. With the full k-points, and relaxed only where that promised a gain, the best other state lies 1.0 meV per Eu higher. The list leaves out further states, from +13.2 up.", "It is a half-metal, with its gap in the minority spin. r²SCAN puts europium's filled 4f states too high, which often closes a gap, and then makes its magnetic order and spin polarisation unreliable. In that functional the crystal's electrons nearly fill whole bands, so the real one may well be a semiconductor."]}}